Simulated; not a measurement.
{"material": "amorphous SiO₂/largely crystalline HfO₂ with an oxide layer of 75% Ag and 25% Ti", "family": "dipole layers between amorphous silica and largely crystalline hafnia", "design": {"dopant": "Ag", "codopant": "Ti", "share": 25}, "added_cations_1e14_per_cm2": {"Ag": 5.44, "Ti": 1.81}, "method": "Learned potentials made this structure. NEP89 quenched the two films, and PET-MAD relaxed them, and then, with every mass set to 25 u, melted the middle of the stack at 5000 K, held it at 3200 K for 4.5 ps, cooled it to 1400 K in 9 ps and then to 100 K, and relaxed it. r²SCAN at 500 eV (PAW, Γ point, dipole correction) then relaxed it for up to 12 steps, towards 0.12 eV/Å. Atoms tagged 0 stayed where the potentials put them, and those tagged 2 moved as one body. The undoped stacks' and crystalline oxides' values were calculated beforehand in the DFT code, with the same PAW files. A threshold shift is the vacuum step of a blank, which is the same stack with a layer of HfO₂, less this stack's.", "check_against_measurements": "This method missed its check: for six elements, differences between mean shifts were 0.32 V off, where 0.25 was allowed and predicting no change gives 0.44. That supports a large change's direction, and not its size. The other quantities are unchecked. No measured shift was compared for Ag. Measured with Ti alone, in other stacks: about +0.25 V for 1 nm of its oxide (Maeng et al., Applied Physics Letters 96, 082905, 2010).", "limits": "There is no silicon channel, gate metal or fixed charge, and the layer was put at the interface by hand. The potentials have no explicit long-range electrostatics. PET-MAD's energies favour large dipoles more than r²SCAN's do, so it probably exaggerates differences between layers. The slab's free faces can set its gap. The melt's height is fixed by an assumed volume for each oxide, which the added thickness mostly repeats.", "note": "This is one small glass. Its step scatters from glass to glass by 0.6 to 1.2 V, depending on the layer, so only the mean of many is a prediction. A state's shares are as the DFT code divides it among the atoms, and another division would give other shares.", "zero_of_the_shifts": "The blank only adds HfO₂ to HfO₂, which should shift nothing, yet its vacuum step lies 0.26 ± 0.05 V from that of the stack with no layer, for an unknown cause. So the zero of these shifts is unsure by about that much, and those from the blank were mostly more negative than the measured ones.", "threshold_shift_of_all_cells_V": {"mean": -0.882, "standard_error": 0.079, "cells": 122, "mean_from_the_stack_with_no_layer": -0.603}, "r2SCAN": {"vacuum_step_hafnia_less_silica_eV": -0.31, "slab_gap_eV": 2.41, "highest_filled_state_shares": {"O": 0.43, "Si": 0.0, "Hf": 0.02, "Ti": 0.01, "Ag": 0.54}, "lowest_empty_state_shares": {"O": 0.43, "Si": 0.03, "Hf": 0.04, "Ti": 0.02, "Ag": 0.48}, "threshold_shift_V": -1.249, "largest_force_left_eV_per_angstrom": 0.116, "dopants": {"Ag": {"effective_coordination_number": 3.11, "oxygen_bond_angstrom": 2.295, "share_of_its_oxygens_on_Si": 0.22, "share_of_its_oxygens_on_Hf": 0.78}, "Ti": {"effective_coordination_number": 4.06, "oxygen_bond_angstrom": 1.869, "share_of_its_oxygens_on_Si": 0.12, "share_of_its_oxygens_on_Hf": 0.62}}, "Si_O_Si_bridges": 46, "oxygens_on_one_Si": 4, "O_O_bonds": 0}, "structure_from_the_learned_potentials": {"cell_angstrom": [10.5, 10.5, 29.0], "elements": "O O Si O O O O Si Si O O Si O O O Si O O Si Si Si O O Si O O O Si O O Si Si O O O O O Si Si O O O Si Si O O Si O O Si O O O O O O O O O Si O Si Si O O O O Si Si O O Si O Hf O Hf O Hf Hf O O Hf Hf O O O O Hf O O O O O O O Hf O Hf O Hf O Hf O O Hf O O Hf O O O Hf O Hf O O O O O Hf O O O Hf O O O O Hf Hf O Hf Hf Hf O O O Hf O O O O O Hf O Ti Ag Ag Ag O O Ag O Ag O O Ti O Ag", "tags": "011101000101001110010010000011001100010010101110111010100001101011110111112211121121222211222112111112122111222222221111121112121221121222211222111111111111111", "positions_angstrom": [[2.293, 9.936, 7.408], [7.748, 0.573, 10.292], [5.071, 7.661, 12.061], [2.744, 5.442, 11.122], [10.026, 10.475, 7.613], [8.975, 8.671, 10.856], [7.614, 9.796, 6.304], [3.198, 8.731, 6.813], [0.568, 2.601, 8.881], [3.916, 1.303, 12.824], [9.346, 1.275, 5.516], [3.911, 0.063, 11.766], [1.461, 1.271, 8.889], [9.196, 4.045, 5.648], [5.765, 2.914, 12.553], [6.403, 5.98, 10.006], [6.664, 8.043, 12.409], [6.15, 9.936, 8.46], [1.002, 10.329, 8.307], [7.044, 3.734, 12.03], [3.392, 6.002, 7.69], [3.493, 7.612, 7.966], [7.566, 4.621, 13.246], [0.441, 7.893, 6.013], [5.853, 1.203, 6.498], [0.282, 7.858, 7.655], [1.754, 5.787, 7.756], [6.083, 5.442, 6.955], [7.818, 6.519, 10.572], [5.065, 0.326, 10.667], [0.398, 6.431, 8.465], [9.341, 2.633, 6.437], [6.446, 4.489, 10.675], [3.729, 3.062, 10.797], [2.081, 8.043, 5.741], [0.166, 2.857, 7.339], [4.703, 9.292, 6.332], [2.968, 4.256, 10.004], [6.062, 10.117, 6.843], [10.09, 9.16, 5.432], [3.422, 4.02, 13.21], [6.029, 2.026, 8.959], [3.009, 5.557, 12.749], [9.2, 10.286, 6.208], [0.736, 9.413, 9.603], [1.482, 3.773, 9.533], [1.012, 10.417, 12.107], [9.614, 5.577, 7.869], [10.111, 0.677, 11.56], [4.182, 2.839, 12.362], [9.694, 2.428, 9.694], [6.267, 6.156, 8.398], [4.306, 6.554, 12.969], [4.55, 5.86, 6.488], [1.135, 0.409, 13.599], [10.116, 6.56, 5.501], [7.469, 5.895, 6.182], [5.995, 3.833, 6.959], [8.076, 2.392, 7.416], [6.257, 0.569, 9.626], [2.375, 0.131, 11.253], [9.087, 5.544, 6.293], [8.938, 1.561, 10.804], [3.85, 4.76, 8.659], [0.74, 8.775, 12.036], [9.079, 7.215, 12.953], [5.227, 6.962, 10.598], [0.057, 8.372, 10.598], [6.465, 2.39, 7.441], [8.229, 2.639, 11.766], [0.333, 6.85, 10.031], [8.117, 7.588, 11.728], [6.577, 0.119, 15.236], [8.006, 0.244, 19.311], [4.687, 0.481, 21.559], [8.179, 1.743, 23.137], [9.56, 1.012, 15.403], [1.378, 5.884, 19.292], [4.868, 0.145, 16.611], [6.425, 2.894, 23.566], [1.406, 2.058, 19.118], [2.744, 2.883, 17.916], [9.925, 4.329, 22.035], [9.906, 9.993, 19.844], [4.686, 5.731, 21.553], [9.932, 0.453, 23.512], [1.176, 0.487, 21.554], [4.681, 6.991, 23.135], [8.586, 7.664, 18.597], [7.914, 4.866, 17.731], [9.935, 8.144, 23.564], [8.182, 8.459, 21.751], [4.684, 8.458, 21.746], [1.755, 4.756, 17.656], [7.491, 2.956, 16.028], [4.68, 1.743, 23.138], [6.501, 4.374, 19.891], [4.662, 5.293, 19.433], [1.789, 2.167, 16.26], [6.78, 3.222, 18.054], [3.784, 1.201, 17.871], [1.177, 1.744, 23.136], [0.871, 10.17, 17.509], [1.176, 3.211, 21.745], [1.178, 6.994, 23.131], [3.335, 10.355, 15.435], [1.755, 6.091, 13.643], [9.955, 8.571, 17.332], [6.436, 0.453, 23.509], [4.679, 3.205, 21.743], [2.929, 5.701, 23.497], [9.932, 9.581, 22.038], [8.175, 5.737, 21.554], [2.928, 4.324, 22.032], [8.177, 3.21, 21.747], [1.171, 5.734, 21.551], [4.936, 8.916, 17.492], [9.009, 7.643, 15.813], [4.758, 3.885, 17.931], [10.363, 7.058, 14.453], [9.671, 5.202, 15.029], [2.929, 8.141, 23.563], [3.377, 6.873, 19.244], [4.686, 8.501, 19.382], [9.973, 5.093, 19.778], [6.43, 5.702, 23.51], [0.724, 8.646, 15.418], [6.429, 8.143, 23.568], [1.432, 0.198, 15.573], [6.435, 9.577, 22.04], [8.187, 0.486, 21.556], [1.307, 0.138, 19.389], [8.102, 5.969, 19.385], [6.428, 4.328, 22.037], [6.006, 6.882, 19.371], [9.927, 2.895, 23.564], [2.929, 0.452, 23.505], [8.181, 6.991, 23.139], [2.928, 2.893, 23.562], [2.965, 9.584, 19.902], [0.742, 7.436, 18.342], [1.182, 8.461, 21.741], [9.926, 5.703, 23.507], [2.932, 9.577, 22.038], [6.734, 5.97, 15.409], [7.888, 1.004, 16.142], [10.056, 3.225, 18.25], [2.066, 5.42, 15.695], [7.195, 8.496, 14.69], [2.906, 4.353, 19.915], [4.243, 9.042, 12.257], [6.675, 7.369, 17.079], [8.202, 2.198, 19.111], [0.175, 3.339, 15.455], [6.485, 1.179, 17.626], [8.549, 10.18, 17.444], [7.838, 4.717, 15.107], [6.381, 9.661, 19.906], [8.887, 0.045, 13.54]]}, "structure_after_r2SCAN": {"cell_angstrom": [10.5, 10.5, 29.0], "elements": "O O Si O O O O Si Si O O Si O O O Si O O Si Si Si O O Si O O O Si O O Si Si O O O O O Si Si O O O Si Si O O Si O O Si O O O O O O O O O Si O Si Si O O O O Si Si O O Si O Hf O Hf O Hf Hf O O Hf Hf O O O O Hf O O O O O O O Hf O Hf O Hf O Hf O O Hf O O Hf O O O Hf O Hf O O O O O Hf O O O Hf O O O O Hf Hf O Hf Hf Hf O O O Hf O O O O O Hf O Ti Ag Ag Ag O O Ag O Ag O O Ti O Ag", "tags": "011101000101001110010010000011001100010010101110111010100001101011110111112211121121222211222112111112122111222222221111121112121221121222211222111111111111111", "positions_angstrom": [[2.293, 9.936, 7.408], [7.807, 0.555, 10.227], [5.134, 7.636, 12.06], [2.784, 5.434, 11.107], [10.026, 10.475, 7.613], [8.997, 8.672, 10.838], [7.614, 9.796, 6.304], [3.198, 8.731, 6.813], [0.568, 2.601, 8.881], [3.949, 1.288, 12.803], [9.346, 1.275, 5.516], [3.971, 0.034, 11.766], [1.461, 1.271, 8.889], [9.196, 4.045, 5.648], [5.792, 2.924, 12.542], [6.439, 5.964, 10.001], [6.727, 7.991, 12.405], [6.15, 9.936, 8.46], [1.002, 10.329, 8.307], [7.09, 3.715, 12.022], [3.392, 6.002, 7.69], [3.493, 7.612, 7.966], [7.668, 4.612, 13.194], [0.441, 7.893, 6.013], [5.853, 1.203, 6.498], [0.282, 7.858, 7.655], [1.754, 5.787, 7.756], [6.083, 5.442, 6.955], [7.863, 6.517, 10.518], [5.149, 0.313, 10.7], [0.398, 6.431, 8.465], [9.341, 2.633, 6.437], [6.499, 4.472, 10.658], [3.75, 3.042, 10.777], [2.081, 8.043, 5.741], [0.166, 2.857, 7.339], [4.703, 9.292, 6.332], [2.983, 4.241, 10.001], [6.062, 10.117, 6.843], [10.09, 9.16, 5.432], [3.453, 3.999, 13.188], [6.029, 2.026, 8.959], [3.078, 5.539, 12.726], [9.2, 10.286, 6.208], [0.76, 9.395, 9.586], [1.497, 3.766, 9.524], [1.083, 10.41, 12.065], [9.614, 5.577, 7.869], [10.173, 0.662, 11.52], [4.213, 2.822, 12.341], [9.704, 2.445, 9.699], [6.267, 6.156, 8.398], [4.388, 6.509, 12.956], [4.55, 5.86, 6.488], [1.252, 0.413, 13.543], [10.116, 6.56, 5.501], [7.469, 5.895, 6.182], [5.995, 3.833, 6.959], [8.076, 2.392, 7.416], [6.297, 0.57, 9.624], [2.451, 0.078, 11.2], [9.087, 5.544, 6.293], [8.975, 1.535, 10.798], [3.85, 4.76, 8.659], [0.778, 8.772, 12.015], [9.177, 7.144, 12.866], [5.272, 6.951, 10.589], [0.076, 8.367, 10.592], [6.465, 2.39, 7.441], [8.234, 2.575, 11.764], [0.346, 6.843, 10.027], [8.17, 7.553, 11.701], [6.759, 0.068, 15.15], [8.268, 0.143, 19.247], [4.965, 0.376, 21.47], [8.457, 1.638, 23.049], [9.756, 0.944, 15.365], [1.655, 5.811, 19.214], [5.077, 0.056, 16.514], [6.703, 2.789, 23.478], [1.686, 1.954, 19.056], [3.003, 2.816, 17.859], [10.203, 4.224, 21.947], [10.174, 9.884, 19.749], [4.964, 5.626, 21.465], [10.21, 0.348, 23.423], [1.454, 0.382, 21.466], [4.959, 6.886, 23.046], [8.848, 7.54, 18.527], [8.205, 4.731, 17.638], [10.213, 8.039, 23.476], [8.46, 8.354, 21.663], [4.962, 8.353, 21.658], [2.043, 4.698, 17.573], [7.664, 2.862, 15.935], [4.958, 1.638, 23.049], [6.764, 4.266, 19.797], [4.931, 5.202, 19.35], [2.002, 2.116, 16.194], [7.016, 3.124, 17.968], [4.023, 1.131, 17.77], [1.455, 1.639, 23.048], [1.089, 10.092, 17.43], [1.454, 3.106, 21.656], [1.456, 6.889, 23.043], [3.521, 10.289, 15.349], [1.841, 6.104, 13.604], [10.186, 8.484, 17.273], [6.714, 0.348, 23.421], [4.957, 3.1, 21.654], [3.206, 5.596, 23.408], [10.21, 9.476, 21.95], [8.453, 5.632, 21.466], [3.206, 4.219, 21.944], [8.454, 3.105, 21.658], [1.449, 5.629, 21.463], [5.137, 8.842, 17.415], [9.167, 7.594, 15.755], [5.015, 3.803, 17.839], [10.481, 7.026, 14.364], [9.837, 5.15, 14.921], [3.207, 8.036, 23.474], [3.635, 6.776, 19.192], [4.95, 8.409, 19.313], [10.256, 4.987, 19.694], [6.708, 5.596, 23.422], [0.898, 8.594, 15.31], [6.707, 8.038, 23.48], [1.62, 0.154, 15.512], [6.713, 9.472, 21.952], [8.465, 0.381, 21.468], [1.578, 0.04, 19.311], [8.386, 5.84, 19.296], [6.706, 4.223, 21.949], [6.279, 6.78, 19.293], [10.205, 2.79, 23.476], [3.207, 0.347, 23.417], [8.459, 6.886, 23.05], [3.206, 2.788, 23.474], [3.236, 9.485, 19.811], [1.014, 7.336, 18.223], [1.459, 8.356, 21.652], [10.204, 5.598, 23.418], [3.21, 9.472, 21.949], [6.864, 5.832, 15.397], [8.092, 0.914, 16.095], [10.324, 3.088, 18.178], [2.251, 5.552, 15.683], [7.35, 8.436, 14.691], [3.179, 4.24, 19.817], [4.306, 9.014, 12.256], [6.837, 7.234, 17.034], [8.449, 2.091, 19.017], [0.438, 3.364, 15.407], [6.692, 1.09, 17.556], [8.759, 10.073, 17.374], [8.012, 4.63, 15.072], [6.647, 9.554, 19.819], [9.039, -0.085, 13.554]]}, "run_times": ["melt and quench of 2 cells with the learned potential PET-MAD, 64 runs (159 atoms): 2,038 to 5,096 s each on 4 vCPUs (AMD EPYC, Intel Xeon).", "r²SCAN relaxation, 122 runs (159 atoms): 91 to 1,051 s each on 16 vCPUs (AMD EPYC, Intel Xeon).", "HSE06 single point, 4 runs (159 atoms): 439 to 852 s each on 16 vCPUs (AMD EPYC, Intel Xeon)."]}